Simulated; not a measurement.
{"formula": "Ba2GaSnSe5", "space_group": "Cmc2_1", "property": "band gap", "method": {"name": "HSE06, without phonons or spin–orbit coupling, but for the values that name the coupling", "program": "dft", "known_error": "In our tests HSE06 closed several narrow gaps, of up to 0.3 eV, and an optical one of 0.75 eV. A zero can also be false where the real crystal has a lower symmetry."}, "notes": ["The calculation keeps the crystal's symmetry, so it could miss a gap that needs orbitals or charges to order, or atoms to pair."], "structure": {"cell": {"a": 4.261, "b": 19.027, "c": 12.768}, "sites": [["Ba", "4a", 0, 0.1145, 0], ["Ba", "4a", 0, 0.1244, 0.3754], ["Ga", "4a", 0, 0.4352, 0.2457], ["Sn", "4a", 0, 0.2153, 0.6609], ["Se", "4a", 0, 0.0483, 0.6437], ["Se", "4a", 0, 0.2862, 0.0185], ["Se", "4a", 0, 0.312, 0.3093], ["Se", "4a", 0, 0.3531, 0.6855], ["Se", "4a", 0, 0.4984, 0.4056]], "relaxed_in": "r²SCAN+rVV10", "starting_structure": "a calculated one from the Alexandria database"}, "values": {"band_gap_eV": 0.0, "band_gap_with_spin_orbit_eV": 0.0}, "ground_state": {"method": "r²SCAN+rVV10", "program": "dft", "energy_above_hull_meV_per_atom": 49, "band_gap_eV": 0.0, "band_gap_with_spin_orbit_eV": 0.0, "magnetic_order": "none"}, "notes_on_the_results": {"notes": ["When HSE06 is made self-consistent with spin–orbit coupling, there is still no gap."]}, "run_times": {"this_property": ["HSE06 single point with band energies (18 atoms, 60 k-points, bands at 8 k-points): 61 s on 32 vCPUs (AMD EPYC).", "r²SCAN+SOC single point with band energies (18 atoms, 81 k-points, with a search for the band edges over many further k-points): 1.8 min on 16 vCPUs (AMD EPYC).", "HSE06+SOC single point with band energies (18 atoms, 60 k-points, bands at 3 k-points): 26 min on 8 vCPUs (AMD EPYC).", "r²SCAN single point (18 atoms, 20 k-points): 21 s on 4 vCPUs (AMD EPYC).", "r²SCAN single point (18 atoms, 180 k-points): 19 s on 16 vCPUs (AMD EPYC).", "r²SCAN single point with band energies (18 atoms, 80 k-points, bands at 118 k-points): 50 s on 16 vCPUs (AMD EPYC).", "Together these used 4.8 vCPU-hours."]}}